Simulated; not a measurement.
{"formula": "V3BO6", "space_group": "Pnma", "property": "effective masses", "method": {"name": "r²SCAN+U without spin–orbit coupling or phonons, as the bare bands' conductivity masses, averaged over each edge's carriers at 300 K", "program": "The DFT code and BoltzTraP2 26.3.1"}, "notes": ["A carrier's mass is the harmonic mean over directions.", "The distance to the next band is the least at one k-point, among the states within 0.1 eV of the edge.", "A density-of-states mass is that of one band with both spins which would hold as many carriers.", "The moments are held in their order, which a real crystal may have lost at 300 K. Another order, even of nearly the same energy, can halve or double a heavy mass.", "These masses can depend strongly on the U, and with the same U two codes differed by a quarter in one of our tests. Real carriers in such a crystal may hop as small polarons, which are left out.", "Coordinates of k are in the reciprocal axes of the conventional cell.", "The remaining notes are on the crystal's structure and ground state.", "In our tests on oxides, the gap in r²SCAN with a U missed measured ones by 0.5 eV on average, and was about as often too wide as too narrow.", "r²SCAN+U can choose the wrong magnetic order, or give one to a crystal that really has none."], "caution": "Some of these results are doubtful; see the notes after them.", "values": {"electron_mass_mₑ": 5.5, "electron_masses_by_direction_mₑ": {"along b": 2.0, "along a": 39, "along c": 50}, "electron_density_of_states_mass_mₑ": 8.3, "effective_density_of_conduction_states_at_300_K_per_cm3": 6e+20, "conduction_bottom_at": "zone-boundary point k = (0.5, 0, 0)", "distance_to_the_next_conduction_band_of_its_spin_eV": 0.0, "distance_to_the_conduction_bottom_of_the_other_spin_eV": 1.4, "hole_mass_mₑ": 4.3, "hole_masses_by_direction_mₑ": {"along b": 3.3, "along a": 3.6, "along c": 8.7}, "hole_density_of_states_mass_mₑ": 3.9, "effective_density_of_valence_states_at_300_K_per_cm3": 2e+20, "valence_top_at": "near k = (0, 0, 0.3)", "distance_to_the_next_valence_band_of_its_spin_eV": 0.0, "distance_to_the_valence_top_of_the_other_spin_eV": 2.78}, "structure": {"cell": {"a": 10.179, "b": 8.575, "c": 4.427}, "sites": [["V", "4c", 0.0913, 0.25, 0.0347], ["V", "8d", 0.1295, 0.5693, 0.526], ["B", "4c", 0.2786, 0.25, 0.5952], ["O", "4c", 0.2752, 0.25, 0.273], ["O", "4c", 0.4128, 0.25, 0.7316], ["O", "8d", 0.0311, 0.0828, 0.2696], ["O", "8d", 0.2126, 0.1104, 0.7384]], "relaxed_in": "r²SCAN+U (U = 1 eV on V)", "starting_structure": "a calculated one from the Materials Project"}, "ground_state": {"method": "r²SCAN+U", "program": "dft", "energy_above_hull_meV_per_atom": 0, "magnetic_order": "ferromagnetic"}, "notes_on_the_results": {"notes": ["Two bands of one spin meet at the conduction bottom, to within 5 meV.", "HSE06 puts the conduction bottom near k = (0, 0, 0.33), so the electrons' masses may differ from these.", "The gap of these bands, 0.64 eV, is well under HSE06's, 2.14, but HSE06 can overstate the gaps of such compounds, so either may be the nearer.", "The remaining notes are on the crystal's structure and ground state.", "The gap depends on the magnetic order: on the k-points of the final runs in r²SCAN+U, an order with opposed spins at +2.4 meV per V has a gap about 0.4 eV wider than the given order's."], "on_the_method": {"known_error": "We have no test on magnets or on bands as narrow as its electrons' and holes', whose masses depend strongly on the functional and the U, and whose real carriers often hop as small polarons."}}, "run_times": {"this_property": ["r²SCAN+U single point with band energies, 6 runs (40 atoms, 108 k-points, spin-polarised): from 24 s (bands at 2 k-points) to 3.5 min (bands at 320 k-points) on 16 vCPUs (AMD EPYC), summing to 12 min.", "BoltzTraP2, band interpolation and Boltzmann transport (40 atoms, 12 bands, 454 irreducible k-points): 4 s on 4 vCPUs (AMD EPYC).", "Together these used 3.2 vCPU-hours."]}}